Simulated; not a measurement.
{"formula": "RaNiF4", "space_group": "Cmc2_1", "property": "electric field gradients and quadrupole couplings", "method": {"name": "r²SCAN+U (U = 2.4 eV on Ni)", "program": "our DFT code", "known_error": "In our tests on 74 crystals, none a known magnet or with a U, 83 quadrupole couplings lay typically 10% from the measured ones, but small ones can be far off, and in four salts with nearly degenerate d orbitals Fe's Mössbauer splittings were mostly 1.6 to 3 times too large."}, "notes": ["The gradients are for atoms at rest. Vzz is the tensor's principal value of largest size. A coupling is the size of eQVzz/h, for the isotope's tabulated quadrupole moment Q (Stone, IAEA, INDC(NDS)-0833, 2021). A site's number counts its element's sites in the structure's order.", "The gradient at Ni is less sure than the known error says. In our repeats of gradients over 0.3 × 10²¹ V/m² that passed our other checks, our DFT code's and VASP's sizes differed by over a quarter at 17 of 48 sites of Ni and 12 of 44 of Ir, against 4% of all others.", "We haven't compared a gradient at Ra with measurement, so the known error doesn't cover it.", "The gradients are those of the magnetic state, whose order, uneven filling of the orbitals or slight distortion can give a site a gradient or an asymmetry that the structure's symmetry forbids. Where it makes a site's atoms differ, the largest is given. An NQR line leaves out the hyperfine field of that order, which would split it.", "The values leave out spin–orbit coupling.", "The remaining notes are on the crystal's structure and ground state.", "Nearly all the compounds of Ra from which the hull is built are copies of like elements' compounds, so a missing competing phase is likelier than usual.", "In our tests on five chlorides and bromides, the gap in r²SCAN with a U was up to 1.5 eV too narrow. We have tested no fluoride, whose gap may be several eV too narrow.", "r²SCAN+U can choose the wrong magnetic order, or give one to a crystal that really has none."], "caution": "The crystal's structure or ground state is in some doubt; see the notes after the results.", "values": {"sites": {"Ra": {"Vzz_1e21_V_per_m2": 16.6, "asymmetry": 0.05}, "Ni": {"Vzz_1e21_V_per_m2": 5.67, "asymmetry": 0.08, "Vzz_axis": "along a (towards a neighbouring F)", "isotope": "61Ni", "quadrupole_coupling_size_MHz": 22.2, "highest_NQR_line_MHz": 11.1}, "F1": {"Vzz_1e21_V_per_m2": 8.82, "asymmetry": 0.11}, "F2": {"Vzz_1e21_V_per_m2": 5.8, "asymmetry": 0.17}, "F3": {"Vzz_1e21_V_per_m2": 5.97, "asymmetry": 0.23}, "F4": {"Vzz_1e21_V_per_m2": 9.8, "asymmetry": 0.09}}}, "structure": {"cell": {"a": 4.239, "b": 14.395, "c": 5.881}, "sites": [["Ra", "4a", 0, 0.1381, 0], ["Ni", "4a", 0, 0.4077, 0.012], ["F", "4a", 0, 0.0827, 0.5117], ["F", "4a", 0, 0.3077, 0.2362], ["F", "4a", 0, 0.3179, 0.7648], ["F", "4a", 0, 0.491, 0.2838]], "relaxed_in": "r²SCAN+U (U = 2.4 eV on Ni)", "starting_structure": "a guess, made by putting other elements into another crystal's structure, with its cell estimated from like compounds, by learned potentials and a fit to DFT's volumes"}, "ground_state": {"method": "r²SCAN+U", "program": "our DFT code", "energy_above_hull_meV_per_atom": 4, "magnetic_order": "antiferromagnetic"}, "notes_on_the_results": {"notes": ["By Löwdin's projections, Ni's d orbitals hold 8.19 electrons, and dxy + dx²−y² − (dxz + dyz)/2 − dz² is +0.03, with z along the axis of Vzz. These counts move charge from anions to cations, so they compare only between sites with like neighbours, and to about 0.03 electron. A positive imbalance makes Vzz more positive, but uneven p orbitals, which aren't counted, often outweigh it.", "The remaining notes are on the crystal's structure and ground state.", "The crystal's relaxation moved far from the starting structure."]}, "run_times": {"this_property": ["Our DFT code, r²SCAN+U single point with electric field gradients (24 atoms, 120 k-points, spin-polarised): 91 s on 16 vCPUs (Intel Xeon).", "Our DFT code, r²SCAN+U single point (24 atoms, 120 k-points, spin-polarised): 39 s on 16 vCPUs (AMD EPYC).", "Together these used 35 vCPU-minutes."]}}